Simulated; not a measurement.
{"formula": "HfW2Mn9", "space_group": "R-3m", "property": "orbital make-up of the electronic states", "method": {"name": "r²SCAN, with Löwdin's projections of the states", "program": "our DFT code", "known_error": "In our tests on 61 crystals, our DFT code and VASP agreed within 0.05 eV on a centre and 1 point on a share nine times in ten, but another choice of orbitals often changes a share by 10 to 60% of itself, and typically moves a centre by 0.1 eV, or by 0.3 for an early metal's d and 0.7 for a metal's p."}, "notes": ["Our DFT code projects the states on free atoms' orbitals, made orthogonal by Löwdin's method, and our own script averages over energy, so counts and shares are approximate.", "A shell's centre is the mean energy of the middle 80% of its filled states, over all its element's atoms, and its marks are the means around their 10% and 90% points. Its count includes its share of the bonds, so a formally empty shell has one too.", "Energies are from the Fermi level, and states are counted down to −12 eV, or −17 for Hf 5d and W 5d. A shell may have gaps between its marks, so its centre is a mean and needn't be a level. Weight in a distant band can pull a mark far out, and the centre too.", "Densities of states are of both spins, and are converged to about 5%, except beside narrow peaks and in dips. Those at the Fermi level are averaged over about 0.1 eV, so beside a steep edge they take in its tail.", "The rest of the states lies in shells that aren't named, such as most elements' outer s, or in no orbital, as between the atoms. Most metals' empty p shells aren't projected on, so their neighbours' counts and shares take in part of that weight.", "These states are calculated without spin–orbit coupling, which would split Hf 5d and W 5d.", "The remaining notes are on the crystal's structure and ground state.", "r²SCAN can give a metal moments that are too large, or that the real one lacks, and can choose the wrong order.", "r²SCAN's large moments on Mn made several metals' volumes over 5% too large in our tests."], "caution": "The crystal's structure or ground state is in some doubt; see the notes after the results.", "values": {"filled_shells": {"Hf 5d": {"electrons_per_atom": 3.3, "centre_eV": -2.32, "lower_mark_eV": -4.8, "upper_mark_eV": -0.6}, "W 5d": {"electrons_per_atom": 5.1, "centre_eV": -2.47, "lower_mark_eV": -4.7, "upper_mark_eV": -0.6}, "Mn 3d": {"electrons_per_atom": 5.7, "centre_eV": -2.82, "lower_mark_eV": -4.5, "upper_mark_eV": -0.8}}, "states_at_the_fermi_level_per_eV_per_atom": 0.88, "mean_states_per_eV_per_atom_in_ranges_from_the_fermi_level": {"−1.5 to 0 eV": 0.93, "−0.3 to 0 eV": 0.7, "0 to 0.3 eV": 0.87, "0 to 1.5 eV": 1.12}, "shares_at_the_fermi_level_percent": {"Mn 3d": 66, "W 5d": 20, "Hf 5d": 5, "the rest": 9}, "states_at_the_fermi_level_per_eV_per_atom_of_its_element": {"Hf 5d": 0.57, "W 5d": 1.04, "Mn 3d": 0.77}}, "structure": {"cell": {"a": 4.898, "c": 23.813}, "sites": [["Hf", "3a", 0, 0, 0], ["W", "6c", 0, 0, 0.1434], ["Mn", "3b", 0, 0, 0.5], ["Mn", "6c", 0, 0, 0.3373], ["Mn", "18h", 0.1614, 0.8386, 0.2464]], "relaxed_in": "r²SCAN", "starting_structure": "a calculated one from the Alexandria database"}, "ground_state": {"method": "r²SCAN", "program": "our DFT code", "energy_above_hull_meV_per_atom": 168, "magnetic_order": "antiferromagnetic", "kind_of_order_is_decided_in_this_method": false}, "notes_on_the_results": {"notes": ["Within 1.5 eV of the Fermi level the density of states, per eV and atom and averaged over about 0.1 eV, is highest (1.48) at +1.00 eV. Within 1.5 eV of the Fermi level it is lowest (0.57) at −0.20 eV.", "The remaining notes are on the crystal's structure and ground state.", "The magnetic order is undecided, since the lowest states are too close to rank with confidence.", "In its magnetic order, a distortion strains the crystal by up to 0.9% and shifts atoms by up to 0.07 Å, which is averaged out in the structure that is given."]}, "run_times": {"this_property": ["Our DFT code, r²SCAN single point with density of states (24 atoms, 320 k-points, 1,568-point k-mesh for the density of states, spin-polarised): 5.1 min on 16 vCPUs (AMD EPYC)."]}}